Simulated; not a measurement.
{"property": "XPS core-level shifts at a defect", "host": "4H-SiC", "formula": "SiC", "space_group": "P6_3mc", "defect": "an interstitial F next to an interstitial O", "symbol": "F_i–O_i(+1)", "charge": 1, "series": ["Core-level shifts of O in 4H-SiC", "Core-level shifts of F in 4H-SiC", "Core-level shifts of the host's atoms around an interstitial guest next to an interstitial O in 4H-SiC"], "method": "Every value is calculated by DFT, and not measured, in the plane-wave PAW program VASP 6.6.1. The cell has 160 sites, on a lattice from r²SCAN in our DFT code, with one mean-value k-point, a cutoff of 410 eV and the PAW files C, F, O and Si_GW. The start is the lowest state of this charge in an earlier search of many sites, shapes and spins, in r²SCAN and HSE06. Its relaxation is in the meta-GGA r²SCAN, as a closed shell. That state's bonds, charges and core levels are used to choose at most three atoms, within 5.5 Å of the defect. On that structure, r²SCAN, the screened hybrid HSE06 and the GGA PBEsol give each one's binding energy as the difference of two total energies (ΔSCF), without and with a whole core hole. Its electron leaves the cell, the valence electrons relax, and the atoms and the other core electrons are held. The hole has no spin, and there is no spin–orbit coupling. Such an energy holds a constant of the PAW file, so only its shift is given, from a reference in the same supercell. Our own code aligns each cell with the perfect one by its far atoms' core levels, and takes out the potential of a charged defect's images, as Kumagai and Oba's point charges (Phys. Rev. B 89, 195205) in the crystal's calculated static permittivity. Bader charges are from critic2, with the smooth valence density summed in the whole density's basins, so they can differ from all-electron ones. The warm-ups start from neutral atoms' density, which in a charged cell draws a harmless warning from VASP's mixer (BRMIX).", "definitions": "A positive shift is to a higher binding energy. It's that between two peaks of one sample, with one Fermi level, in the limit of few defects. A defect that moves the Fermi level also moves all the peaks together, which isn't counted. A charged defect's own potential is counted, with no screening by free carriers or by a nearby defect of the other sign. The initial-state part is from the Kohn–Sham core level in the ground state, and the screening part is the rest, which is negative where the electrons screen the hole better than at the reference. The final state is the one that an SCF with a closed shell reached, and there are no satellites, widths or intensities. Few atoms lie beside a dilute defect, so a shift doesn't show that its peak could be seen. A small v is a vacancy.", "lab_check": "This method missed its lab check, whose mark was a mean miss of 25%. On 36 shifts of a host's atom with one or two known bonds changed, r²SCAN's mean miss was 0.63 eV, or 56% of the measured shifts' mean size (59% in HSE06 and 52% in PBEsol). Of the 34 that were measured at 0.3 eV or more, it gave 33 the right sign and 1 almost no shift, but it gave the smaller shift of Si–H in silicon the wrong sign. All are lines of O, C, Si, Ge or As, so no metal's line was checked, and none was measured at a lone defect in a bulk crystal. They are of the same bond at a surface, at an interface or in a film, where its strain, screening and charge differ. Our shift was too large in 13 of the 14 where our defect was charged (mostly O–H), and too small in 15 of the 22 where it was neutral. On 6 shifts between two forms of a guest, mostly in heavily doped or implanted samples, r²SCAN's mean miss was 2.55 eV (89%), with every sign right. Most of that miss is from two shifts in SiO₂ between forms of opposite charge, which it made about 2.5 times too large.", "known_error": "In our tests in r²SCAN, a cell about twice as large moved 35 shifts at 16 charged defects by a mean 0.02 eV (1.5% of their mean size) and at most 0.08, and 12 shifts at 6 neutral ones by a mean 0.04 eV (6%) and at most 0.15, at a deep defect in silicon. A cutoff of 600 eV with harder PAW files for the light elements moved 20 shifts by a mean 0.01 eV (0.7%). Like atoms' core levels in the perfect cells differ by up to 0.04 eV, and mostly by under 0.01, so a shift of under 0.1 eV means little. Searching 61 defects again, with three times the random moves, found a lower state at 7 of their 183 stable charges (4%).", "lines": [{"line": "O 1s", "atom": "O1", "which": "the defect's own O", "neighbours_in_r²SCAN": "1 C at 1.40 Å and 2 Si at 1.74 to 1.86 Å", "Bader_charge_in_r²SCAN_e": -1.48, "against": "the line of O_C(+2) in the same crystal", "shift_eV": {"r²SCAN": 0.0, "HSE06": 0.03, "PBEsol": 0.08}, "agreement_between_methods": "The three methods agree that it's within 0.1 eV of zero. They span 0.08 eV.", "parts_in_r²SCAN_eV": {"initial_state": -0.94, "screening": 0.94}, "alignment_and_images_included_in_r²SCAN_eV": -0.24, "reference_sites_in_r²SCAN": [{"neighbours": "4 Si at 2.00 to 2.02 Å", "Bader_charge_e": -1.66}]}, {"line": "F 1s", "atom": "F2", "which": "the defect's own F", "neighbours_in_r²SCAN": "1 C at 1.46 Å and 1 Si at 1.92 Å", "Bader_charge_in_r²SCAN_e": -0.79, "against": "the line of F_C(+1) in the same crystal", "shift_eV": {"r²SCAN": 0.03, "HSE06": 0.09, "PBEsol": 0.17}, "agreement_between_methods": "The three methods don't settle the sign, as at least one is within 0.1 eV of zero. They span 0.14 eV.", "parts_in_r²SCAN_eV": {"initial_state": 0.18, "screening": -0.15}, "alignment_and_images_included_in_r²SCAN_eV": 0.1, "reference_sites_in_r²SCAN": [{"neighbours": "2 Si at 1.79 to 1.80 Å", "Bader_charge_e": -0.99}]}, {"line": "C 1s", "atom": "C3", "which": "the C whose bonds the defect changes most, or one of several such, which is on or near a site of its own, 1.4 Å from the nearest part of the defect", "neighbours_in_r²SCAN": "1 O at 1.40 Å, 1 F at 1.46 Å and 2 Si at 1.87 Å", "Bader_charge_in_r²SCAN_e": -0.26, "against": "the line of C on the same kind of site in the perfect crystal", "shift_eV": {"r²SCAN": 4.86, "HSE06": 4.98, "PBEsol": 4.59}, "shift_from_the_mean_line_of_all_its_sites_eV": {"r²SCAN": 4.84, "HSE06": 4.96, "PBEsol": 4.56}, "agreement_between_methods": "The three methods agree on the sign. They span 0.39 eV, or 8% of their mean size.", "parts_in_r²SCAN_eV": {"initial_state": 4.26, "screening": 0.6}, "alignment_and_images_included_in_r²SCAN_eV": 0.43, "reference_sites_in_r²SCAN": [{"is_this_atom's": true, "share": 0.5, "neighbours": "4 Si at 1.88 to 1.90 Å", "Bader_charge_e": -2.73, "shift_from_the_mean_eV": -0.03}, {"share": 0.5, "neighbours": "4 Si at 1.89 Å", "Bader_charge_e": -2.73, "shift_from_the_mean_eV": 0.03}]}], "structure_in_r²SCAN": {"shape": "One O lies 0.77 Å from a 4-fold site of C, with 1 C at 1.40 Å and 2 Si at 1.74 to 1.86 Å. One F lies between the sites, with 1 C at 1.46 Å and 1 Si at 1.92 Å. Those two atoms are 2.07 Å apart. Of the host's other atoms, these have drawn apart: Si–C from 1.90 to 2.56 Å and C–Si from 1.88 to 2.63 Å. The site of C that holds C and O is of kind 1 of 2, which has 4 Si at 1.88 to 1.90 Å in the perfect crystal.", "largest_force_eV_per_Å": 0.02, "triplet_above_the_closed_shell_at_this_structure_and_k_point_eV": 2.93, "nearest_and_most_shifted_atoms": {"columns": "atom, x, y and z (Å from the defect's middle), Bader charge (e), and initial-state shift (eV; C 1s, F 1s, O 1s and Si 2p) from its own site in the perfect crystal, or for one of the defect's own atoms from its reference", "rows": ["O1 0.006 1.004 0.259 -1.48 -0.94", "F2 -0.005 -1.004 -0.259 -0.79 +0.18", "C3 -0.001 -0.203 0.961 -0.26 +4.26", "Si4 0.006 2.410 1.278 +2.83 +1.15", "Si5 -0.001 0.446 -1.520 +2.82 +1.47", "Si6 1.567 -2.301 -1.222 +2.72 +0.51", "Si7 -1.577 -2.308 -1.227 +2.71 +0.52", "C8 1.610 -2.401 0.710 -2.68 +0.29", "C9 -1.619 -2.413 0.708 -2.68 +0.31", "C10 -1.581 -0.497 -1.937 -2.69 +0.29", "C11 1.577 -0.494 -1.936 -2.69 +0.29", "Si12 -1.726 -0.712 1.474 +2.75 +0.33", "Si13 1.723 -0.705 1.478 +2.74 +0.33", "C14 0.001 2.224 -1.951 -2.73 +0.30", "C15 -1.562 3.089 0.653 -2.74 +0.38", "C16 1.573 3.102 0.652 -2.74 +0.40", "C17 0.003 2.090 3.122 -2.70 +0.90", "C18 3.051 0.349 0.686 -2.71 +0.68", "C19 -3.053 0.342 0.684 -2.71 +0.67", "Si20 0.003 3.909 3.807 +2.70 +0.53"]}, "references": {"F_C(+1)": "One F lies 0.86 Å from a 4-fold site of C, with 2 Si at 1.79 to 1.80 Å. The site of C that holds F is of kind 2 of 2, which has 4 Si at 1.89 Å in the perfect crystal.", "O_C(+2)": "One O lies on a 4-fold site of C, with 4 Si at 2.00 to 2.02 Å. The site of C that holds O is of kind 1 of 2, which has 4 Si at 1.88 to 1.90 Å in the perfect crystal."}, "primitive_cell_Å": ["3.0779 0.0000 0.0000", "-1.5390 2.6655 0.0000", "0.0000 0.0000 10.0772"], "supercell_matrix": [[0, 4, 0], [2, -1, -1], [-5, -2, 0]], "nearest_image_Å": 12.3}, "run_times": ["r²SCAN relaxation in VASP, with core levels and a triplet's single point, 3 runs (160 to 162 atoms): 634 to 726 s each on 16 vCPUs (AMD EPYC, Intel Xeon).", "r²SCAN relaxation of the perfect cell in VASP, with core levels and Bader charges (160 atoms): 369 s on 16 vCPUs (AMD EPYC).", "r²SCAN single point in VASP, and its Bader charges in critic2, 4 runs (160 to 162 atoms): 179 to 310 s each on 16 vCPUs (AMD EPYC, Intel Xeon).", "r²SCAN single points without a core hole and with each, in VASP, from a semilocal warm-up, 4 runs (160 to 162 atoms): 382 to 752 s each on 16 vCPUs (AMD EPYC).", "HSE06 single point without a core hole, in VASP, from a semilocal warm-up, 4 runs (160 to 162 atoms): 336 to 713 s each on 16 vCPUs (AMD EPYC, Intel Xeon).", "HSE06 single point with a core hole, in VASP, from a semilocal warm-up, 7 runs (160 to 162 atoms): 415 to 757 s each on 16 vCPUs (AMD EPYC).", "PBEsol single points without a core hole and with each, in VASP, from a semilocal warm-up, 4 runs (160 to 162 atoms): 113 to 325 s each on 16 vCPUs (AMD EPYC).", "PBEsol single point without a core hole, in VASP, from a semilocal warm-up (160 atoms): 72 s on 16 vCPUs (AMD EPYC)."]}